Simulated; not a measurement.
{"formula": "CoAs3", "space_group": "Im-3", "property": "the optical frequencies, with the atoms that move in each", "method": {"name": "lattice dynamics at Γ, starting from the crystal as relaxed in HSE06", "program": "our DFT code", "run_in": "HSE06", "as_run": ["Our DFT code calculated the vibrations at Γ by perturbation theory in HSE06, for the relaxed crystal. The force constants come from a coarser k-mesh than usual, and are corrected by the change that r²SCAN shows between the two."], "in_general": "The harmonic frequencies at the zone centre of the primitive cell are calculated in the ground state's own method and magnetic order, for a metal or an insulator. They leave out the longitudinal shift, anharmonicity and the rest of the zone, so they can't show that a crystal is stable. Against 15 or more crystals' measurements, r²SCAN's and HSE06's highest frequency was typically 2 or 3% off, more if soft. Our DFT code gives the force constants, or VASP the forces on displaced atoms, from which our own scripts take them. The scripts impose the crystal's symmetry and the acoustic sum rule, and find the modes."}, "notes": ["Our DFT code calculated the vibrations at Γ by perturbation theory in HSE06, for the relaxed crystal. The force constants come from a coarser k-mesh than usual, and are corrected by the change that r²SCAN shows between the two."], "values": {"lowest_optical_vibration_at_Γ_in_cm⁻¹": 127, "highest_vibration_at_Γ_without_the_longitudinal_shift_in_cm⁻¹": 340}, "structure": {"cell": {"a": 8.169}, "sites": [["Co", "8c", 0.25, 0.25, 0.25], ["As", "24g", 0, 0.1502, 0.3432]], "relaxed_in": "HSE06", "starting_structure": "a measured one from the Crystallography Open Database"}, "notes_on_the_results": {"notes": ["Optical vibrations at Γ in cm⁻¹, each with the element that has the largest share of its kinetic energy: 127 (×3, 98% As), 134 (×3, 100% As), 169 (64% As), 170 (×3, 86% As), 179 (×3, 100% As), 190 (×2, 62% As), 216 (×2, 100% As), 221 (×3, 88% As), 227 (×3, 100% As), 234 (100% As), 251 (×3, 100% As), 254 (×3, 60% As), 272 (100% As), 284 (×2, 100% As), 305 (×3, 78% Co), 320 (×3, 59% Co), 321 (64% Co), 333 (×2, 62% Co), 340 (×3, 74% Co). In a polar crystal these are the transverse frequencies.", "Each element's frequency in cm⁻¹, if one of its atoms moved in every primitive cell, all in step, with the other atoms held, as a root mean square over sites and directions: Co 289 and As 218. The root mean square of all the frequencies at Γ, with the three acoustic ones as zero, is 238 cm⁻¹."]}, "run_times": {"this_calculation": ["Our DFT code, HSE06 DFPT Γ-point phonons with their ground state (16 atoms, 3×3×3 k-mesh): 8.2 min on 32 vCPUs (Intel Xeon).", "Our DFT code, r²SCAN DFPT Γ-point phonons with their ground state, 2 runs (16 atoms): 86 s (3×3×3 k-mesh) and 11 min (6×6×6 k-mesh) on 16 vCPUs (AMD EPYC).", "Together these used 7.8 vCPU-hours."]}}